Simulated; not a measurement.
{"formula": "La5O2NS4", "space_group": "C2/m", "property": "infrared spectrum", "method": {"name": "r²SCAN, from the harmonic vibrations at Γ and the Born charges", "program": "dft", "known_error": "In our tests of r²SCAN on 200 measured infrared and Raman lines of 41 crystals, half of the frequencies were within 1.6% and nine in ten within 7%, soft ones worst, but no intensity was compared with a measurement."}, "notes": ["By symmetry, the optical modes are 24Ag + 12Bg, seen in Raman spectra alone; and 11Au + 22Bu, seen in infrared spectra alone.", "Only a few kinds of bond are examined in naming a mode's motion, so it may also stretch others.", "The lines are at their harmonic, transverse frequencies. Stability away from Γ wasn't calculated. Intensities are areas, averaged over directions and for a mole of the formula as it's written. A relative one has the largest as 100, and is null where symmetry forbids the line. Brackets give the direction of the field that is absorbed. Only the main shares of the kinetic energy are given.", "The remaining notes are on the crystal's structure and ground state.", "The gap in r²SCAN is typically 20 to 30% too narrow, by our tests."], "caution": "Some of these results are doubtful; see the notes after them.", "structure": {"cell": {"a": 15.785, "b": 4.097, "c": 16.789, "beta": 101.03}, "sites": [["La", "4i", 0.0165, 0, 0.1673], ["La", "4i", 0.0777, 0, 0.5933], ["La", "4i", 0.2666, 0, 0.2064], ["La", "4i", 0.3591, 0, 0.5859], ["La", "4i", 0.3756, 0, 0.9755], ["O", "4i", 0.138, 0, 0.0964], ["O", "4i", 0.4966, 0, 0.0857], ["N", "4i", 0.0728, 0, 0.4504], ["S", "4i", 0.1786, 0, 0.9005], ["S", "4i", 0.2869, 0, 0.4057], ["S", "4i", 0.3426, 0, 0.7567], ["S", "4i", 0.453, 0, 0.2835]], "relaxed_in": "r²SCAN", "starting_structure": "a calculated one from the Materials Project"}, "values": {"infrared_active_lines": 33, "strongest_line_cm-1": 402, "its_intensity_km_per_mol": 1369, "total_intensity_km_per_mol": 10563, "highest_polar_longitudinal_frequency_cm-1": 532, "lines": [{"frequency_cm-1": 43, "symmetry": "Bu (⊥ b)", "relative_intensity": 0, "raman_active": false, "kinetic_energy": "La 87%"}, {"frequency_cm-1": 47, "symmetry": "Au (∥ b)", "relative_intensity": 0, "raman_active": false, "kinetic_energy": "La 86%"}, {"frequency_cm-1": 56, "symmetry": "Bg", "relative_intensity": null, "raman_active": true, "kinetic_energy": "La 83%"}, {"frequency_cm-1": 59, "symmetry": "Ag", "relative_intensity": null, "raman_active": true, "kinetic_energy": "La 81%, S 17%"}, {"frequency_cm-1": 69, "symmetry": "Bu (⊥ b)", "relative_intensity": 3, "raman_active": false, "kinetic_energy": "La 80%, S 17%"}, {"frequency_cm-1": 73, "symmetry": "Ag", "relative_intensity": null, "raman_active": true, "kinetic_energy": "La 94%"}, {"frequency_cm-1": 78, "symmetry": "Bg", "relative_intensity": null, "raman_active": true, "kinetic_energy": "La 94%"}, {"frequency_cm-1": 84, "symmetry": "Ag", "relative_intensity": null, "raman_active": true, "kinetic_energy": "La 94%"}, {"frequency_cm-1": 87, "symmetry": "Au (∥ b)", "relative_intensity": 2, "raman_active": false, "kinetic_energy": "La 94%"}, {"frequency_cm-1": 87, "symmetry": "Bg", "relative_intensity": null, "raman_active": true, "kinetic_energy": "La 95%"}, {"frequency_cm-1": 89, "symmetry": "Bg", "relative_intensity": null, "raman_active": true, "kinetic_energy": "La 84%, S 16%"}, {"frequency_cm-1": 92, "symmetry": "Bu (⊥ b)", "relative_intensity": 0, "raman_active": false, "kinetic_energy": "La 93%"}, {"frequency_cm-1": 99, "symmetry": "Ag", "relative_intensity": null, "raman_active": true, "kinetic_energy": "La 93%"}, {"frequency_cm-1": 100, "symmetry": "Bu (⊥ b)", "relative_intensity": 0, "raman_active": false, "kinetic_energy": "La 88%"}, {"frequency_cm-1": 102, "symmetry": "Ag", "relative_intensity": null, "raman_active": true, "kinetic_energy": "La 86%"}, {"frequency_cm-1": 104, "symmetry": "Au (∥ b)", "relative_intensity": 6, "raman_active": false, "kinetic_energy": "La 92%"}, {"frequency_cm-1": 109, "symmetry": "Bg", "relative_intensity": null, "raman_active": true, "kinetic_energy": "La 96%"}, {"frequency_cm-1": 110, "symmetry": "Au (∥ b)", "relative_intensity": 6, "raman_active": false, "kinetic_energy": "La 95%"}, {"frequency_cm-1": 117, "symmetry": "Bu (⊥ b)", "relative_intensity": 3, "raman_active": false, "kinetic_energy": "La 94%"}, {"frequency_cm-1": 121, "symmetry": "Ag", "relative_intensity": null, "raman_active": true, "kinetic_energy": "La 93%"}, {"frequency_cm-1": 139, "symmetry": "Ag", "relative_intensity": null, "raman_active": true, "kinetic_energy": "La 85%"}, {"frequency_cm-1": 147, "symmetry": "Bu (⊥ b)", "relative_intensity": 5, "raman_active": false, "kinetic_energy": "La 89%"}, {"frequency_cm-1": 161, "symmetry": "Ag", "relative_intensity": null, "raman_active": true, "kinetic_energy": "La 80%"}, {"frequency_cm-1": 162, "symmetry": "Bu (⊥ b)", "relative_intensity": 75, "raman_active": false, "kinetic_energy": "S 72%, La 25%"}, {"frequency_cm-1": 166, "symmetry": "Ag", "relative_intensity": null, "raman_active": true, "kinetic_energy": "S 81%, La 15%"}, {"frequency_cm-1": 172, "symmetry": "Ag", "relative_intensity": null, "raman_active": true, "kinetic_energy": "La 66%, S 31%"}, {"frequency_cm-1": 173, "symmetry": "Bg", "relative_intensity": null, "raman_active": true, "kinetic_energy": "S 87%"}, {"frequency_cm-1": 173, "symmetry": "Bu (⊥ b)", "relative_intensity": 28, "raman_active": false, "kinetic_energy": "S 69%, La 30%"}, {"frequency_cm-1": 176, "symmetry": "Au (∥ b)", "relative_intensity": 8, "raman_active": false, "kinetic_energy": "S 94%"}, {"frequency_cm-1": 177, "symmetry": "Bu (⊥ b)", "relative_intensity": 17, "raman_active": false, "kinetic_energy": "La 51%, S 48%"}, {"frequency_cm-1": 182, "symmetry": "Bu (⊥ b)", "relative_intensity": 2, "raman_active": false, "kinetic_energy": "La 77%, S 22%"}, {"frequency_cm-1": 189, "symmetry": "Ag", "relative_intensity": null, "raman_active": true, "kinetic_energy": "S 54%, La 43%"}, {"frequency_cm-1": 190, "symmetry": "Bg", "relative_intensity": null, "raman_active": true, "kinetic_energy": "S 85%"}, {"frequency_cm-1": 192, "symmetry": "Au (∥ b)", "relative_intensity": 27, "raman_active": false, "kinetic_energy": "S 89%"}, {"frequency_cm-1": 192, "symmetry": "Ag", "relative_intensity": null, "raman_active": true, "kinetic_energy": "S 55%, La 42%"}, {"frequency_cm-1": 196, "symmetry": "Bu (⊥ b)", "relative_intensity": 10, "raman_active": false, "kinetic_energy": "S 66%, La 28%"}, {"frequency_cm-1": 198, "symmetry": "Ag", "relative_intensity": null, "raman_active": true, "kinetic_energy": "S 56%, La 37%"}, {"frequency_cm-1": 203, "symmetry": "Bu (⊥ b)", "relative_intensity": 64, "raman_active": false, "kinetic_energy": "S 51%, La 43%"}, {"frequency_cm-1": 212, "symmetry": "Au (∥ b)", "relative_intensity": 40, "raman_active": false, "kinetic_energy": "S 83%, La 17%"}, {"frequency_cm-1": 212, "symmetry": "Ag", "relative_intensity": null, "raman_active": true, "kinetic_energy": "S 69%, La 28%"}, {"frequency_cm-1": 213, "symmetry": "Bg", "relative_intensity": null, "raman_active": true, "kinetic_energy": "S 83%, La 15%"}, {"frequency_cm-1": 216, "symmetry": "Bu (⊥ b)", "relative_intensity": 10, "raman_active": false, "kinetic_energy": "S 81%"}, {"frequency_cm-1": 218, "symmetry": "Ag", "relative_intensity": null, "raman_active": true, "kinetic_energy": "S 87%"}, {"frequency_cm-1": 227, "symmetry": "Bg", "relative_intensity": null, "raman_active": true, "kinetic_energy": "S 63%, O 29%"}, {"frequency_cm-1": 228, "symmetry": "Bu (⊥ b)", "relative_intensity": 32, "raman_active": false, "kinetic_energy": "S 89%"}, {"frequency_cm-1": 231, "symmetry": "Au (∥ b)", "relative_intensity": 24, "raman_active": false, "kinetic_energy": "S 88%"}, {"frequency_cm-1": 240, "symmetry": "Ag", "relative_intensity": null, "raman_active": true, "kinetic_energy": "S 84%"}, {"frequency_cm-1": 240, "symmetry": "Bu (⊥ b)", "relative_intensity": 25, "raman_active": false, "kinetic_energy": "S 84%"}, {"frequency_cm-1": 241, "symmetry": "Bg", "relative_intensity": null, "raman_active": true, "kinetic_energy": "O 58%, S 38%", "motion": "stretches La–O"}, {"frequency_cm-1": 250, "symmetry": "Bg", "relative_intensity": null, "raman_active": true, "kinetic_energy": "N 93%", "motion": "stretches La–N"}, {"frequency_cm-1": 251, "symmetry": "Ag", "relative_intensity": null, "raman_active": true, "kinetic_energy": "S 78%"}, {"frequency_cm-1": 251, "symmetry": "Bu (⊥ b)", "relative_intensity": 7, "raman_active": false, "kinetic_energy": "S 61%, O 28%"}, {"frequency_cm-1": 269, "symmetry": "Au (∥ b)", "relative_intensity": 36, "raman_active": false, "kinetic_energy": "O 91%", "motion": "stretches La–O"}, {"frequency_cm-1": 281, "symmetry": "Ag", "relative_intensity": null, "raman_active": true, "kinetic_energy": "S 81%, La 16%"}, {"frequency_cm-1": 285, "symmetry": "Au (∥ b)", "relative_intensity": 89, "raman_active": false, "kinetic_energy": "N 95%", "motion": "stretches La–N"}, {"frequency_cm-1": 313, "symmetry": "Ag", "relative_intensity": null, "raman_active": true, "kinetic_energy": "O 73%, S 22%", "motion": "stretches La–O"}, {"frequency_cm-1": 314, "symmetry": "Bu (⊥ b)", "relative_intensity": 5, "raman_active": false, "kinetic_energy": "O 91%", "motion": "stretches La–O"}, {"frequency_cm-1": 329, "symmetry": "Bu (⊥ b)", "relative_intensity": 24, "raman_active": false, "kinetic_energy": "O 53%, S 44%", "motion": "stretches La–O"}, {"frequency_cm-1": 359, "symmetry": "Ag", "relative_intensity": null, "raman_active": true, "kinetic_energy": "O 84%", "motion": "stretches La–O"}, {"frequency_cm-1": 367, "symmetry": "Ag", "relative_intensity": null, "raman_active": true, "kinetic_energy": "N 55%, O 40%", "motion": "stretches La–N and La–O"}, {"frequency_cm-1": 369, "symmetry": "Ag", "relative_intensity": null, "raman_active": true, "kinetic_energy": "O 51%, N 37%", "motion": "stretches La–O and La–N"}, {"frequency_cm-1": 380, "symmetry": "Au (∥ b)", "relative_intensity": 30, "raman_active": false, "kinetic_energy": "O 96%", "motion": "stretches La–O"}, {"frequency_cm-1": 382, "symmetry": "Bg", "relative_intensity": null, "raman_active": true, "kinetic_energy": "O 96%", "motion": "stretches La–O"}, {"frequency_cm-1": 402, "symmetry": "Bu (⊥ b)", "relative_intensity": 100, "raman_active": false, "kinetic_energy": "O 51%, N 34%", "motion": "stretches La–O and La–N"}, {"frequency_cm-1": 443, "symmetry": "Bu (⊥ b)", "relative_intensity": 34, "raman_active": false, "kinetic_energy": "O 88%", "motion": "stretches La–O"}, {"frequency_cm-1": 445, "symmetry": "Bu (⊥ b)", "relative_intensity": 43, "raman_active": false, "kinetic_energy": "N 61%, O 28%", "motion": "stretches La–N"}, {"frequency_cm-1": 474, "symmetry": "Ag", "relative_intensity": null, "raman_active": true, "kinetic_energy": "O 93%", "motion": "stretches La–O"}, {"frequency_cm-1": 507, "symmetry": "Ag", "relative_intensity": null, "raman_active": true, "kinetic_energy": "N 96%", "motion": "stretches La–N"}, {"frequency_cm-1": 514, "symmetry": "Bu (⊥ b)", "relative_intensity": 14, "raman_active": false, "kinetic_energy": "N 82%", "motion": "stretches La–N"}]}, "ground_state": {"method": "r²SCAN", "program": "dft", "energy_above_hull_meV_per_atom": 3, "magnetic_order": "none"}, "notes_on_the_results": {"notes": ["The second strongest line, at 285 cm⁻¹, is 89% as strong as the strongest, so a small error could make them change places.", "The Born charges, as means over directions and each element's atoms, are 4.02 for La, −3.07 for O, −3.69 for N and −2.57 for S. A line's dipole needn't follow from the mean Born charges, since their principal values run from 2.80 to 5.16 for La and from −3.01 to −2.09 for S."]}, "run_times": {"this_property": ["r²SCAN DFPT Γ-point phonons, permittivity and Born charges with their ground state (24 atoms, 40 k-points, further k-points of its own for the field's response): 2.1 min on 16 vCPUs (AMD EPYC)."]}}